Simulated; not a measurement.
{"material": "amorphous Sn₇₁Zn₂₂Ga₇ oxide", "nominal_atomic_percent": {"Ga": 2.55, "O": 63.57, "Sn": 25.87, "Zn": 8.01}, "how_its_cells_were_made": "The learned potential PET-MAD-S 1.6 cooled 6 melts of about 99 atoms (starting temperature 3400 to 3600 K) at 75 to 80 K/ps, with its pressure corrected to DFT's, to 45% of their starting temperature, and then to 300 K in a few ps. VASP, in r²SCAN+rVV10 without spin, then relaxed each glass's atoms and volume at 0 K. Springs kept the hot anions from pairing. So fast a quench leaves more disorder than a real glass has, and the composition may really crystallise or unmix.", "cell": "Number 5 of 6. One cell's values scatter about the glass's.", "atoms_in_the_cell": {"Ga": 2, "O": 63, "Sn": 26, "Zn": 8}, "structure": {"method": "A learned potential's quench, last relaxed in r²SCAN+rVV10 by our DFT code.", "cubic_cell_side_angstrom": 10.732, "positions_angstrom": {"Ga": [[0.54, 10.13, 8.0], [1.73, 1.13, 10.03]], "O": [[5.24, 6.21, 7.53], [8.36, 10.01, 10.46], [9.51, 4.71, 9.56], [6.66, 8.38, 6.37], [6.6, 9.62, 8.74], [4.95, 0.49, 7.02], [6.78, 1.77, 8.9], [4.03, 8.54, 5.81], [9.02, 4.69, 4.05], [10.71, 7.01, 6.9], [8.13, 6.88, 8.25], [1.99, 10.4, 0.55], [0.62, 7.79, 1.63], [9.96, 10.05, 1.78], [6.7, 4.07, 10.33], [8.91, 2.07, 2.4], [4.56, 3.29, 6.15], [2.93, 8.01, 3.56], [3.01, 7.96, 0.45], [1.0, 8.63, 9.15], [3.11, 5.8, 5.12], [10.19, 1.97, 4.69], [3.75, 3.78, 3.51], [0.02, 0.25, 9.73], [9.45, 9.95, 4.73], [1.37, 9.42, 6.35], [0.8, 4.39, 4.46], [1.04, 6.0, 9.8], [10.16, 4.42, 6.87], [7.39, 4.28, 7.09], [2.32, 3.72, 7.15], [6.59, 2.27, 3.9], [5.96, 7.35, 3.73], [8.94, 7.37, 2.65], [7.27, 10.55, 3.03], [4.94, 9.72, 1.82], [6.24, 7.33, 0.06], [1.27, 2.35, 2.64], [6.34, 5.14, 4.88], [2.44, 1.7, 5.45], [9.78, 4.41, 1.39], [4.28, 3.07, 8.71], [3.88, 5.72, 9.76], [7.94, 1.74, 6.04], [1.67, 5.04, 1.72], [1.75, 2.81, 10.7], [2.19, 0.66, 8.32], [4.53, 3.69, 0.76], [3.67, 1.47, 2.05], [3.94, 8.84, 8.96], [6.56, 1.64, 1.09], [2.58, 6.61, 7.49], [8.47, 6.86, 5.37], [9.51, 7.6, 10.37], [1.22, 10.09, 3.59], [0.07, 0.9, 6.89], [9.27, 9.69, 7.82], [6.9, 5.13, 1.98], [0.55, 7.28, 4.41], [4.28, 6.13, 1.99], [4.15, 0.81, 10.14], [9.24, 2.13, 8.6], [4.77, 10.72, 4.31]], "Sn": [[3.95, 9.72, 0.1], [7.59, 6.18, 3.52], [10.25, 5.74, 5.36], [3.83, 4.89, 7.89], [5.46, 5.53, 0.47], [10.37, 3.41, 3.05], [6.94, 6.3, 6.66], [8.37, 1.03, 4.14], [7.62, 8.19, 9.74], [5.13, 9.31, 7.34], [0.08, 9.29, 0.13], [3.5, 1.78, 7.3], [2.24, 7.6, 5.7], [2.61, 3.79, 5.11], [10.34, 8.74, 3.27], [5.48, 0.93, 2.7], [9.73, 2.55, 6.73], [0.94, 0.37, 5.22], [8.17, 0.39, 8.76], [10.14, 6.32, 8.66], [2.42, 6.84, 2.01], [2.84, 3.35, 1.74], [4.75, 8.85, 3.81], [5.43, 2.35, 10.24], [6.46, 3.22, 5.65], [2.57, 7.28, 9.34]], "Zn": [[4.65, 5.6, 3.85], [2.02, 0.52, 2.33], [9.85, 6.33, 1.2], [0.4, 4.19, 10.55], [8.21, 0.28, 1.36], [7.76, 3.48, 1.39], [7.97, 3.69, 8.91], [8.59, 8.84, 6.21]]}}, "density": {"method": "The volume that VASP's r²SCAN+rVV10 gave after the learned potential's quench.", "known_error": "It was 4% from the measured density (root mean square) in 45 oxide glasses and dense films.", "g_per_cm3": 6.39}, "thermal_conductivity": {"method": "Calculated by the harmonic theory of Allen and Feldman, in r²SCAN+rVV10 without spin, by our plane-wave PAW DFT code. That relaxed the cell's atoms again at its volume, to 0.003 eV/Å, and found its force constants by perturbation theory, at 500 eV and Γ. They were interpolated to 4×4×4 wavevectors, with the long-ranged forces of the Born charges. A mode's diffusivity sums its couplings to the others by the heat flux, and we gave that sum's delta function a Gaussian's standard deviation of 1.1 meV, which is four spacings of the lower half of the modes. The modes have Bose–Einstein statistics, and the structure is frozen at every temperature. Anharmonicity, the long free paths of sound waves, any electrons' heat and a film's interfaces are left out.", "known_error": "It usually reads low, and it failed its check on films. For about 55 bulk oxide glasses at room temperature, it gave a median 0.8 of the measured value, and 0.65 to 1.1 for eight in ten. About a quarter of those were measured as diffusivities, which we multiplied by our own heat capacities. For 19 oxide and nitride films the median was 0.8 too, but that range was 0.5 to 1.6, and it predicted the changes between one laboratory's films no better than assuming none. In–Zn and In–Ga–Zn oxides read 0.45 to 0.75, and no oxide of Hf or Zr could be checked. Other temperatures are nearly unchecked, and the cold values can be much lower still, as Si₃N₄'s was at 100 K.", "at_300_k_w_per_m_k": 0.811, "along_x_y_and_z_at_300_k_w_per_m_k": [0.782, 0.809, 0.841], "by_temperature_w_per_m_k": {"100 K": 0.441, "150 K": 0.588, "200 K": 0.69, "250 K": 0.761, "300 K": 0.811, "400 K": 0.872, "500 K": 0.906, "600 K": 0.926}}, "dielectric_response": {"method": "Perturbation theory in r²SCAN+rVV10 by our DFT code, on a shifted 2×2×2 mesh, with the ions' part from the harmonic modes at Γ. One soft mode can dominate that part in a cell.", "known_error": "These weren't themselves checked against measurements. In 356 oxide cells both constants were a median 2% above those of a method in VASP, whose static constant erred by about 25% against measured oxides. That one was 1.6 to 1.8 times too high for five of nine films with much La or Zr, and only 0.4 to 0.6 of the four highest measured constants, those of Nb₂O₅, SrTa₂O₆, LaLuO₃ and a bismuth borate.", "electronic_dielectric_constant": 4.27, "static_dielectric_constant": 15.8, "mean_born_charges_e": {"Ga": 3.17, "O": -2.07, "Sn": 4.08, "Zn": 2.24}}, "run_times": ["r²SCAN+rVV10 relaxation, perturbation theory with a field and Allen–Feldman sums in our DFT code (99 atoms): 822 s on 16 vCPUs (AMD EPYC)."]}